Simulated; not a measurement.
{"formula": "Bi4Ti3O12", "space_group": "Pc", "property": "Seebeck coefficient against doping and temperature", "of": {"carriers": "holes"}, "method": {"name": "Boltzmann equation at a constant relaxation time, on HSE06's bands with spin–orbit coupling, as our own script fitted them to its levels and r²SCAN's", "program": "The DFT code and BoltzTraP2 26.3.1"}, "notes": ["BoltzTraP2 interpolated the bands from 210 k-points that symmetry leaves distinct, and misses further points near the edges by about 2 meV.", "Each mass is that of one parabolic band with as many holes and the same conductivity or Seebeck coefficient.", "While one sign of carrier conducts, the coefficient depends on how the relaxation time changes with energy, and not on its length. The second set of values has scattering in proportion to the density of states, which in doped crystals missed measurements by more, nearly always falling short, and sometimes had the wrong sign.", "The highest power factor is sought among the dopings of 10¹⁷ to 10²¹ per cm³ that give the coefficient the carriers' own sign, and leave the Fermi level within 0.5 eV of the gap.", "Doping only moves the Fermi level in the static crystal's bands, which is crude at 10²¹ per cm³. Phonon drag and polarons are left out, and whether the crystal can be so doped or so heated isn't calculated.", "The remaining notes are on the crystal's structure and ground state.", "With spin–orbit coupling a gap in r²SCAN is usually too narrow, so it needn't be nearer the real one than the gap without."], "caution": "Some of these results are doubtful; see the notes after them.", "structure": {"cell": {"a": 16.789, "b": 5.41, "c": 5.464, "beta": 99.33}, "sites": [["Bi", "2a", 0, 0.227, 0], ["Bi", "2a", 0.154, 0.2712, 0.5815], ["Bi", "2a", 0.4459, 0.2464, 0.7437], ["Bi", "2a", 0.7114, 0.25, 0.8803], ["Ti", "2a", 0.3225, 0.2508, 0.2317], ["Ti", "2a", 0.5814, 0.2524, 0.3573], ["Ti", "2a", 0.8346, 0.252, 0.49], ["O", "2a", 0.0782, 0.4896, 0.8176], ["O", "2a", 0.0784, 0.01, 0.3177], ["O", "2a", 0.2183, 0.3041, 0.1861], ["O", "2a", 0.3347, 0.0352, 0.5378], ["O", "2a", 0.3584, 0.4838, 1.0006], ["O", "2a", 0.4656, 0.1856, 0.348], ["O", "2a", 0.5661, 0.4633, 0.6677], ["O", "2a", 0.6004, 0.0267, 0.1244], ["O", "2a", 0.6983, 0.3229, 0.4671], ["O", "2a", 0.8001, 0.0282, 0.2177], ["O", "2a", 0.8276, 0.4515, 0.8026], ["O", "2a", 0.9397, 0.191, 0.5527]], "relaxed_in": "r²SCAN", "starting_structure": "a calculated one from the Materials Project"}, "values": {"net_doping_per_cm3": [1e+18, 1e+19, 1e+20, 1e+21], "seebeck_coefficient_microvolt_per_K": {"300 K": [697, 499, 301, 114], "600 K": [754, 556, 358, 160], "900 K": [785, 587, 388, 190]}, "seebeck_coefficient_with_scattering_by_density_of_states_microvolt_per_K": {"300 K": [658, 459, 262, 87], "600 K": [750, 552, 355, 172], "900 K": [795, 596, 398, 205]}, "seebeck_coefficient_by_axis_microvolt_per_K": {"best conducting": {"300 K": [687, 489, 290, 99], "600 K": [744, 545, 347, 150], "900 K": [777, 578, 380, 182]}, "second": {"300 K": [721, 523, 326, 142], "600 K": [773, 575, 376, 175], "900 K": [797, 599, 400, 199]}, "third": {"300 K": [676, 479, 286, 121], "600 K": [777, 579, 382, 197], "900 K": [849, 651, 454, 266]}}, "conductivity_over_relaxation_time_1e18_per_ohm_m_s": {"300 K": [0.0062, 0.062, 0.62, 5.2], "600 K": [0.0045, 0.045, 0.44, 3.9], "900 K": [0.0036, 0.036, 0.36, 3.2]}, "conductivity_over_relaxation_time_by_axis_1e18_per_ohm_m_s": {"best conducting": {"300 K": [0.013, 0.13, 1.3, 10], "600 K": [0.0087, 0.087, 0.85, 7.2], "900 K": [0.0067, 0.066, 0.66, 5.8]}, "second": {"300 K": [0.0054, 0.054, 0.54, 5.4], "600 K": [0.0047, 0.047, 0.47, 4.4], "900 K": [0.0041, 0.041, 0.41, 3.8]}, "third": {"300 K": [0.00013, 0.0013, 0.012, 0.095], "600 K": [9e-05, 0.0009, 0.0089, 0.081], "900 K": [8.9e-05, 0.00089, 0.0089, 0.087]}}, "fermi_level_below_the_valence_band_top_eV": {"300 K": [-0.15, -0.09, -0.03, 0.05], "600 K": [-0.36, -0.24, -0.12, 0.02], "900 K": [-0.58, -0.4, -0.22, -0.02]}, "conductivity_mass_in_electron_masses": {"300 K": [4.5, 4.5, 4.6, 5.4], "600 K": [6.3, 6.3, 6.4, 7.2], "900 K": [7.8, 7.8, 7.9, 8.7]}, "seebeck_mass_in_electron_masses": {"300 K": [4.8, 4.8, 4.8, 4.2], "600 K": [3.8, 3.8, 3.7, 3.3], "900 K": [3.2, 3.2, 3.2, 2.9]}, "highest_power_factor_over_relaxation_time_1e10_W_per_m_K2_s": {"300 K": 8.1, "600 K": 10, "900 K": 12}, "doping_at_that_power_factor_per_cm3": {"300 K": 4e+20, "600 K": 7e+20, "900 K": 1e+21}, "seebeck_coefficient_at_that_power_factor_microvolt_per_K": {"300 K": 176, "600 K": 192, "900 K": 193}, "gap_of_these_bands_eV": 3.41}, "ground_state": {"method": "r²SCAN", "program": "dft", "energy_above_hull_meV_per_atom": 0, "magnetic_order": "none"}, "notes_on_the_results": {"notes": ["The bands are r²SCAN's, corrected by a fit to HSE06's own levels at 46 k-points. Near the edges the fit misses a point that is left out of it by about 18 meV, on average.", "The bands have a gap of 3.41 eV, against a gap of 2.64 eV in r²SCAN with spin–orbit coupling.", "Within 0.3 eV of their top, the valence bands have maxima at the zone-boundary point k = (0.5, 0.5, −0.5) (one valley, shared by 2 bands), at a point near k = (0.5, 0.28, 0) (2 valleys, in one spin–orbit branch, 0.05 eV lower) and at a point near k = (0.5, 0.28, 0) (2 valleys, in one spin–orbit branch, 0.07 eV lower). Here k is in the reciprocal axes of the conventional cell. Near the conduction band's bottom the fit misses one of HSE06's own levels by 59 meV. Valleys with a barrier of under 15 meV between them count as one. Where the coupling parts the spins, a valley that is named for a point may lie beside it.", "The values without an axis are for grains of all orientations side by side. In so low a symmetry the axes are the conductivity's principal ones, which are found anew at each doping and temperature. It can conduct under 5% as well along the third as it does at best, so the coefficient there is of little use.", "The remaining notes are on the crystal's structure and ground state.", "The ground state's band edges weren't searched for again with spin–orbit coupling, so its gap with that may be too wide.", "Without spin–orbit coupling, a wide gap in r²SCAN of an oxide of Bi is typically within about 10% of the measured edge of absorption."], "on_the_method": {"known_error": "In our only tests with gaps over 1 eV in r²SCAN, on three oxides and TiCoSb, whose gaps reach 2.2 eV, it fell short of all 14 measured coefficients, typically by a third."}}, "run_times": {"this_property": ["r²SCAN+SOC single point with band energies, 9 runs (38 atoms, 24 k-points): from 66 s (bands at 4 k-points) to 2.9 min (bands at 40 k-points) on 16 vCPUs (AMD EPYC), summing to 19 min.", "Gaussian-process model of a hybrid's correction to the bands, 4 runs: 2 to 5 s each on 4 vCPUs (Intel Xeon), summing to 12 s.", "HSE06+SOC single point with band energies, 7 runs (38 atoms, 9 k-points, bands at 6 k-points, light settings): 7.0 to 8.8 min each on 32 vCPUs (AMD EPYC), summing to 54 min.", "BoltzTraP2, band interpolation and Boltzmann transport (38 atoms, 50 bands, 210 irreducible k-points): 14 s on 4 vCPUs (Intel Xeon).", "BoltzTraP2, band interpolation and search for valleys (38 atoms, 50 bands, 210 irreducible k-points): 5 s on 4 vCPUs (Intel Xeon).", "Together these used 34 vCPU-hours."]}}